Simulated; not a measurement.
{"material": "amorphous La₂Si₂O₇ on InAlAs₂", "family": "amorphous insulators on silicon, germanium and other cubic channels", "design": {"channel": "InAlAs2", "host": "Si", "guest": "La", "share": 0.5, "nitrogen": 0}, "what": "one periodic stack of amorphous La₂Si₂O₇ and InAlAs₂(001), with two interfaces", "formula": "Al24In24La26As40O103Si26", "method": "A stack is periodic, with two abrupt interfaces on InAlAs₂(001), and has no native oxide, interlayer, hydrogen or fixed charge. Both of the channel's faces end in Al and In. The insulator has just enough extra anions to take the electrons of the faces' cut bonds. The channel is an unstrained, ordered cell of eight atoms, and not a random alloy. The insulator was melted and quenched between the faces by the learned potential PET-MAD, with every mass set to 25 u, under restraints that keep the channel whole, its back bonds free of anions, the anions apart and the film unpolarised. Then r²SCAN relaxed it for up to about eight steps at one k-point, with the channel's inner planes held, and lined up the two sides by the potentials at their atoms. The insulator's edges are medians over 6 cells of the glass alone, which PET-MAD quenched and r²SCAN relaxed. They are from PBE0 with 1/ε∞ of exact exchange, in one snapshot of PET-MAD's zero-point and 300 K vibrations. The channel's edges are HSE06's at r²SCAN's lattice, with the valence edge raised as spin–orbit coupling raises r²SCAN's. The code is our DFT code, but for the channel's lattice and spin–orbit shift and the glass's ε∞, which are VASP's.", "check_against_measurements": {"summary": "This method failed its check, against internal photoemission from one group on 12 channels and photoemission from seven groups on silicon. Between channels, a change in the insulator's conduction edge over the channel's valence edge was 0.68 eV off (root mean square), where 0.5 was allowed and predicting no change gives 0.70. A change of insulator was 0.69 eV off for electrons, against 0.64, and 0.87 for holes, against 0.92. Without silica, both were about twice as far off as predicting no change. Against internal photoemission, the conduction edges of insulators other than silica lay 0.5 eV too low on silicon, on average, and 0.5 eV too high on germanium. Barriers for holes were 0.7 eV too high on average, and Al₂O₃'s and HfO₂'s on silicon 0.9 to 2.3 eV too high. Nine of the alloy channels weren't compared, SiGe among them. The channel's gap, which the barrier for electrons subtracts, is unchecked, as are the density, the permittivity and the bonds.", "properties": {}}, "caveats": ["The potential feels no long-range field, and it sets where the ions near the interface end up, and so the interface's dipole. Melting eight pairs again in r²SCAN moved their mean barriers by up to 0.7 eV, and the standard errors leave that out.", "A stack has a gap if r²SCAN gives it over 0.3 eV at its one k-point. The others are averaged in, and the mean is unsound if they are the majority.", "By our own rule, a cell is partly crystallised if its cations' strongest Bragg peak is over half a perfect crystal's. Glassy ones have 0.15 to 0.4 of it, and some lie between.", "The hybrid's gaps of these glasses can miss those of real films by about 2 eV either way. Silica's is 9.9 eV against a measured 8.9 (Afanas'ev and Stesmans, 2000)."], "this_stack": {"electron_barrier_ev": 2.515, "hole_barrier_ev": 2.877, "r2scan_gap_at_one_k_point_ev": 1.701}, "mean_of_all_stacks": {"electron_barrier_ev": 2.53, "hole_barrier_ev": 2.861, "percent_with_a_gap": 100.0}, "partly_crystallised": false, "strongest_bragg_peak_of_the_cations": 0.239, "mean_atom_of_the_channel_faces": {"bonds_to_insulator_anions": 2.062, "bonds_to_insulator_cations": 0.062, "bonds_along_the_face": 0.0, "share_with_under_four_bonds": 0.062}, "largest_force_left_ev_angstrom": 0.076, "quench_ps": 13.8, "structure_from_learned_potential": {"lattice_angstrom": [[11.771, 0.0, 0.0], [0.0, 11.771, 0.0], [0.0, 0.0, 33.998]], "sites_fractional": [["Al", 0.006, 0.9931, 0.434], ["In", 0.2215, 0.1962, 0.4309], ["Al", 0.9916, 0.5139, 0.4388], ["In", 0.2873, 0.8069, 0.4286], ["Al", 0.4927, 0.0155, 0.4302], ["In", 0.7194, 0.2166, 0.4267], ["Al", 0.4884, 0.511, 0.4365], ["In", 0.7861, 0.786, 0.4274], ["As", 0.1148, 0.3756, 0.3977], ["As", 0.3785, 0.1248, 0.3833], ["As", 0.1126, 0.8726, 0.3875], ["As", 0.3865, 0.6376, 0.391], ["As", 0.5989, 0.3743, 0.3909], ["As", 0.8901, 0.1243, 0.3911], ["As", 0.6152, 0.8816, 0.3912], ["As", 0.8853, 0.6235, 0.3888], ["Al", 0.0015, 0.2558, 0.3483], ["In", 0.2446, 0.9955, 0.3432], ["Al", 0.0009, 0.7461, 0.3452], ["In", 0.2494, 0.5002, 0.3494], ["Al", 0.4967, 0.2525, 0.3446], ["In", 0.7518, 0.002, 0.3459], ["Al", 0.5053, 0.7527, 0.3465], ["In", 0.7433, 0.4955, 0.3476], ["As", 0.1142, 0.125, 0.3029], ["As", 0.3858, 0.375, 0.3029], ["As", 0.1142, 0.625, 0.3029], ["As", 0.3858, 0.875, 0.3029], ["As", 0.6142, 0.125, 0.3029], ["As", 0.8858, 0.375, 0.3029], ["As", 0.6142, 0.625, 0.3029], ["As", 0.8858, 0.875, 0.3029], ["Al", 0.0, 0.0, 0.2597], ["In", 0.25, 0.25, 0.2597], ["Al", 0.0, 0.5, 0.2597], ["In", 0.25, 0.75, 0.2597], ["Al", 0.5, 0.0, 0.2597], ["In", 0.75, 0.25, 0.2597], ["Al", 0.5, 0.5, 0.2597], ["In", 0.75, 0.75, 0.2597], ["As", 0.1142, 0.375, 0.2164], ["As", 0.3858, 0.125, 0.2164], ["As", 0.1142, 0.875, 0.2164], ["As", 0.3858, 0.625, 0.2164], ["As", 0.6142, 0.375, 0.2164], ["As", 0.8858, 0.125, 0.2164], ["As", 0.6142, 0.875, 0.2164], ["As", 0.8858, 0.625, 0.2164], ["Al", 0.0, 0.25, 0.1731], ["In", 0.25, 0.0, 0.1731], ["Al", 0.0, 0.75, 0.1731], ["In", 0.25, 0.5, 0.1731], ["Al", 0.5, 0.25, 0.1731], ["In", 0.75, 0.0, 0.1731], ["Al", 0.5, 0.75, 0.1731], ["In", 0.75, 0.5, 0.1731], ["As", 0.1142, 0.125, 0.1298], ["As", 0.3858, 0.375, 0.1298], ["As", 0.1142, 0.625, 0.1298], ["As", 0.3858, 0.875, 0.1298], ["As", 0.6142, 0.125, 0.1298], ["As", 0.8858, 0.375, 0.1298], ["As", 0.6142, 0.625, 0.1298], ["As", 0.8858, 0.875, 0.1298], ["Al", 0.0036, 0.9998, 0.089], ["In", 0.2541, 0.25, 0.0857], ["Al", 0.0052, 0.4895, 0.0867], ["In", 0.2618, 0.7377, 0.0877], ["Al", 0.5121, 0.9896, 0.0874], ["In", 0.756, 0.2475, 0.083], ["Al", 0.4958, 0.4981, 0.0854], ["In", 0.7573, 0.7419, 0.0871], ["As", 0.1134, 0.368, 0.0391], ["As", 0.4171, 0.1332, 0.0491], ["As", 0.1175, 0.8713, 0.0481], ["As", 0.4003, 0.632, 0.0417], ["As", 0.6063, 0.3662, 0.0389], ["As", 0.9164, 0.1243, 0.0408], ["As", 0.6303, 0.8645, 0.0407], ["As", 0.9008, 0.6181, 0.0438], ["Al", 0.0572, 0.2176, 0.9889], ["In", 0.2647, 0.0079, 0.021], ["Al", 0.0185, 0.743, 0.0005], ["In", 0.2307, 0.5311, 0.0076], ["Al", 0.5428, 0.2013, 0.9859], ["In", 0.8087, 0.9584, 0.0075], ["Al", 0.597, 0.7677, 0.9754], ["In", 0.7247, 0.5317, 0.0092], ["O", 0.1215, 0.9707, 0.5543], ["O", 0.045, 0.7657, 0.5284], ["O", 0.3997, 0.4516, 0.8875], ["O", 0.882, 0.876, 0.8846], ["O", 0.8531, 0.5984, 0.6803], ["O", 0.6524, 0.7713, 0.6649], ["Si", 0.7164, 0.0948, 0.5535], ["O", 0.5912, 0.5927, 0.4593], ["O", 0.6221, 0.7581, 0.8676], ["O", 0.4909, 0.2566, 0.8253], ["O", 0.2818, 0.5042, 0.6832], ["O", 0.1208, 0.7185, 0.8389], ["O", 0.173, 0.2131, 0.7502], ["O", 0.752, 0.5157, 0.5086], ["O", 0.6258, 0.2735, 0.9498], ["O", 0.1472, 0.2617, 0.8264], ["O", 0.9346, 0.5219, 0.5835], ["La", 0.4441, 0.4079, 0.6997], ["O", 0.1022, 0.5967, 0.6591], ["Si", 0.7646, 0.56, 0.7153], ["O", 0.4072, 0.6568, 0.5934], ["O", 0.383, 0.2699, 0.6102], ["O", 0.3134, 0.0576, 0.7142], ["Si", 0.1648, 0.7543, 0.7947], ["O", 0.9222, 0.8319, 0.9754], ["O", 0.6216, 0.0735, 0.8982], ["Si", 0.233, 0.5087, 0.7712], ["O", 0.4088, 0.4398, 0.4715], ["O", 0.1305, 0.8056, 0.9097], ["O", 0.7009, 0.6601, 0.9691], ["Si", 0.8597, 0.4094, 0.5847], ["La", 0.935, 0.6748, 0.6197], ["La", 0.993, 0.9798, 0.9289], ["La", 0.5998, 0.626, 0.607], ["O", 0.1183, 0.0656, 0.4573], ["O", 0.7653, 0.4257, 0.722], ["O", 0.7567, 0.1699, 0.7829], ["O", 0.3797, 0.0574, 0.5757], ["O", 0.3482, 0.0849, 0.8044], ["Si", 0.0995, 0.1838, 0.7895], ["La", 0.8064, 0.2479, 0.9177], ["Si", 0.8516, 0.2267, 0.8111], ["O", 0.0231, 0.4512, 0.8447], ["O", 0.2391, 0.4539, 0.6124], ["La", 0.4598, 0.484, 0.8231], ["O", 0.8495, 0.1515, 0.8513], ["O", 0.313, 0.9124, 0.6272], ["O", 0.7922, 0.0404, 0.9478], ["O", 0.2303, 0.6097, 0.8966], ["O", 0.5208, 0.8818, 0.6038], ["O", 0.6622, 0.3787, 0.8735], ["O", 0.3106, 0.9867, 0.9592], ["O", 0.7217, 0.3116, 0.4795], ["O", 0.3018, 0.2622, 0.6874], ["O", 0.6526, 0.5166, 0.8109], ["La", 0.2892, 0.7141, 0.6409], ["Si", 0.2791, 0.4804, 0.9088], ["O", 0.3896, 0.8302, 0.8817], ["O", 0.6519, 0.8731, 0.942], ["La", 0.0123, 0.6156, 0.7301], ["O", 0.578, 0.1212, 0.4519], ["O", 0.7383, 0.1148, 0.6013], ["O", 0.8361, 0.0926, 0.5289], ["O", 0.7306, 0.4278, 0.6001], ["Si", 0.4476, 0.1719, 0.7913], ["O", 0.9405, 0.8811, 0.5833], ["O", 0.8173, 0.6297, 0.7529], ["O", 0.9679, 0.2265, 0.7847], ["Si", 0.3979, 0.9239, 0.5886], ["La", 0.7532, 0.2404, 0.7171], ["O", 0.8209, 0.5484, 0.8589], ["Si", 0.6666, 0.6199, 0.4979], ["O", 0.6178, 0.1877, 0.544], ["O", 0.4082, 0.206, 0.9618], ["O", 0.123, 0.768, 0.6009], ["O", 0.9301, 0.3106, 0.6098], ["O", 0.1491, 0.2246, 0.5391], ["O", 0.0757, 0.0065, 0.8731], ["O", 0.8194, 0.3591, 0.819], ["O", 0.5669, 0.7959, 0.7394], ["Si", 0.3687, 0.4051, 0.6016], ["O", 0.3251, 0.2095, 0.484], ["Si", 0.1269, 0.68, 0.501], ["La", 0.6012, 0.2739, 0.6129], ["La", 0.2733, 0.0257, 0.5133], ["O", 0.8628, 0.3474, 0.5405], ["O", 0.1892, 0.1532, 0.9764], ["La", 0.4946, 0.2667, 0.8982], ["O", 0.775, 0.8904, 0.8043], ["O", 0.0562, 0.6196, 0.4662], ["O", 0.6802, 0.9609, 0.55], ["La", 0.3058, 0.7768, 0.9474], ["Si", 0.1744, 0.4765, 0.6559], ["O", 0.194, 0.5829, 0.5258], ["O", 0.5887, 0.0607, 0.9778], ["O", 0.9145, 0.2296, 0.6818], ["Si", 0.7331, 0.4468, 0.8406], ["O", 0.3057, 0.1406, 0.9014], ["Si", 0.6564, 0.0128, 0.9397], ["O", 0.758, 0.7389, 0.5918], ["O", 0.9988, 0.6229, 0.8946], ["O", 0.4469, 0.6971, 0.6816], ["O", 0.6282, 0.5941, 0.709], ["Si", 0.4906, 0.7879, 0.853], ["O", 0.2323, 0.4674, 0.8181], ["O", 0.9197, 0.4185, 0.4685], ["Si", 0.5707, 0.7226, 0.699], ["O", 0.9013, 0.9064, 0.4559], ["O", 0.5858, 0.6403, 0.5357], ["Si", 0.0697, 0.8503, 0.5685], ["La", 0.7816, 0.7345, 0.9082], ["La", 0.2291, 0.3807, 0.5144], ["O", 0.0833, 0.1692, 0.6312], ["O", 0.1899, 0.3895, 0.889], ["Si", 0.9417, 0.5021, 0.8793], ["La", 0.5137, 0.2726, 0.4939], ["La", 0.2574, 0.9916, 0.8557], ["O", 0.3554, 0.8566, 0.5491], ["O", 0.9725, 0.1939, 0.949], ["La", 0.9991, 0.1477, 0.5649], ["O", 0.0833, 0.376, 0.6635], ["O", 0.2288, 0.7626, 0.4847], ["La", 0.4103, 0.9253, 0.7602], ["La", 0.2798, 0.1183, 0.6373], ["O", 0.3856, 0.4219, 0.5541], ["O", 0.2877, 0.4691, 0.9547], ["O", 0.1377, 0.6725, 0.9829], ["O", 0.2204, 0.6483, 0.7706], ["O", 0.3973, 0.2448, 0.7535], ["Si", 0.1454, 0.3879, 0.8442], ["O", 0.9067, 0.418, 0.9132], ["O", 0.255, 0.8551, 0.7976], ["La", 0.9634, 0.9277, 0.8233], ["O", 0.5932, 0.2676, 0.6783], ["O", 0.3633, 0.481, 0.7601], ["O", 0.5419, 0.0849, 0.7731], ["La", 0.8363, 0.8717, 0.5226], ["O", 0.5164, 0.889, 0.8197], ["La", 0.7003, 0.9101, 0.6191], ["Si", 0.3026, 0.124, 0.9483], ["La", 0.3849, 0.6683, 0.529], ["O", 0.1032, 0.0518, 0.7985], ["Si", 0.1196, 0.69, 0.8859], ["Si", 0.2912, 0.1882, 0.7273], ["Si", 0.8151, 0.397, 0.4981], ["La", 0.6753, 0.7245, 0.7946], ["O", 0.3868, 0.9392, 0.4554], ["O", 0.4778, 0.4542, 0.6271], ["O", 0.7438, 0.7304, 0.486], ["O", 0.4628, 0.6771, 0.825], ["O", 0.1191, 0.4679, 0.75], ["O", 0.4714, 0.7207, 0.9582], ["La", 0.6653, 0.0335, 0.8277], ["O", 0.0469, 0.7805, 0.7716], ["Si", 0.0037, 0.2699, 0.6499]]}, "structure_after_r2scan": {"lattice_angstrom": [[11.771, 0.0, 0.0], [0.0, 11.771, 0.0], [0.0, 0.0, 33.998]], "sites_fractional": [["Al", 0.9994, 0.9927, 0.4336], ["In", 0.2139, 0.1954, 0.4315], ["Al", 0.982, 0.5162, 0.4391], ["In", 0.2765, 0.8076, 0.4272], ["Al", 0.4869, 0.0133, 0.4305], ["In", 0.7092, 0.2122, 0.4281], ["Al", 0.4809, 0.5089, 0.4336], ["In", 0.7833, 0.7834, 0.4258], ["As", 0.1094, 0.3763, 0.3984], ["As", 0.373, 0.1259, 0.3842], ["As", 0.1054, 0.8739, 0.3863], ["As", 0.3796, 0.6402, 0.3901], ["As", 0.5946, 0.3711, 0.3902], ["As", 0.884, 0.1276, 0.3921], ["As", 0.6118, 0.8803, 0.3911], ["As", 0.8815, 0.6222, 0.3875], ["Al", 0.9985, 0.2551, 0.3485], ["In", 0.2436, 0.9946, 0.3432], ["Al", 0.9982, 0.7443, 0.3446], ["In", 0.2464, 0.4976, 0.3495], ["Al", 0.4935, 0.2493, 0.3444], ["In", 0.7506, 0.0015, 0.3463], ["Al", 0.5033, 0.752, 0.3462], ["In", 0.7399, 0.4918, 0.3473], ["As", 0.1142, 0.125, 0.3029], ["As", 0.3858, 0.375, 0.3029], ["As", 0.1142, 0.625, 0.3029], ["As", 0.3858, 0.875, 0.3029], ["As", 0.6142, 0.125, 0.3029], ["As", 0.8858, 0.375, 0.3029], ["As", 0.6142, 0.625, 0.3029], ["As", 0.8858, 0.875, 0.3029], ["Al", 0.0, 0.0, 0.2597], ["In", 0.25, 0.25, 0.2597], ["Al", 0.0, 0.5, 0.2597], ["In", 0.25, 0.75, 0.2597], ["Al", 0.5, 0.0, 0.2597], ["In", 0.75, 0.25, 0.2597], ["Al", 0.5, 0.5, 0.2597], ["In", 0.75, 0.75, 0.2597], ["As", 0.1142, 0.375, 0.2164], ["As", 0.3858, 0.125, 0.2164], ["As", 0.1142, 0.875, 0.2164], ["As", 0.3858, 0.625, 0.2164], ["As", 0.6142, 0.375, 0.2164], ["As", 0.8858, 0.125, 0.2164], ["As", 0.6142, 0.875, 0.2164], ["As", 0.8858, 0.625, 0.2164], ["Al", 0.0, 0.25, 0.1731], ["In", 0.25, 0.0, 0.1731], ["Al", 0.0, 0.75, 0.1731], ["In", 0.25, 0.5, 0.1731], ["Al", 0.5, 0.25, 0.1731], ["In", 0.75, 0.0, 0.1731], ["Al", 0.5, 0.75, 0.1731], ["In", 0.75, 0.5, 0.1731], ["As", 0.1142, 0.125, 0.1298], ["As", 0.3858, 0.375, 0.1298], ["As", 0.1142, 0.625, 0.1298], ["As", 0.3858, 0.875, 0.1298], ["As", 0.6142, 0.125, 0.1298], ["As", 0.8858, 0.375, 0.1298], ["As", 0.6142, 0.625, 0.1298], ["As", 0.8858, 0.875, 0.1298], ["Al", 0.0013, 0.002, 0.0885], ["In", 0.2498, 0.2547, 0.0852], ["Al", 0.0021, 0.4926, 0.0857], ["In", 0.2633, 0.7371, 0.0876], ["Al", 0.5081, 0.9941, 0.0867], ["In", 0.7523, 0.2515, 0.083], ["Al", 0.4942, 0.498, 0.0852], ["In", 0.7549, 0.7446, 0.0868], ["As", 0.109, 0.3711, 0.0376], ["As", 0.41, 0.137, 0.0477], ["As", 0.1163, 0.8713, 0.0494], ["As", 0.3996, 0.6297, 0.0414], ["As", 0.6027, 0.3663, 0.0378], ["As", 0.9114, 0.1292, 0.0411], ["As", 0.6273, 0.8697, 0.0411], ["As", 0.8961, 0.622, 0.0426], ["Al", 0.0451, 0.2192, 0.9881], ["In", 0.257, 0.0102, 0.019], ["Al", 0.0143, 0.7518, 0.0006], ["In", 0.2252, 0.5379, 0.006], ["Al", 0.5274, 0.2036, 0.9841], ["In", 0.8021, 0.9661, 0.0064], ["Al", 0.587, 0.7777, 0.9763], ["In", 0.7169, 0.5378, 0.0082], ["O", 0.117, 0.9783, 0.5543], ["O", 0.0294, 0.7737, 0.5293], ["O", 0.3815, 0.458, 0.8839], ["O", 0.8612, 0.8773, 0.8815], ["O", 0.8448, 0.6213, 0.6765], ["O", 0.6454, 0.7828, 0.6644], ["Si", 0.6989, 0.1008, 0.5507], ["O", 0.5844, 0.588, 0.4568], ["O", 0.6028, 0.761, 0.8636], ["O", 0.4717, 0.2621, 0.8232], ["O", 0.2661, 0.5096, 0.6773], ["O", 0.0997, 0.7339, 0.8356], ["O", 0.1543, 0.2172, 0.747], ["O", 0.7441, 0.5175, 0.5078], ["O", 0.6099, 0.2765, 0.9479], ["O", 0.128, 0.2634, 0.8237], ["O", 0.9342, 0.5162, 0.579], ["La", 0.4287, 0.415, 0.695], ["O", 0.0877, 0.5908, 0.651], ["Si", 0.761, 0.5778, 0.712], ["O", 0.3842, 0.6479, 0.586], ["O", 0.3827, 0.2639, 0.6098], ["O", 0.2978, 0.0649, 0.7112], ["Si", 0.1504, 0.7604, 0.7912], ["O", 0.9184, 0.8441, 0.9766], ["O", 0.6059, 0.0767, 0.8962], ["Si", 0.22, 0.5112, 0.7682], ["O", 0.3958, 0.4454, 0.4688], ["O", 0.1098, 0.8093, 0.9082], ["O", 0.6868, 0.6672, 0.9682], ["Si", 0.853, 0.4085, 0.582], ["La", 0.9217, 0.6718, 0.6137], ["La", 0.9742, 0.9814, 0.9251], ["La", 0.5764, 0.6392, 0.6035], ["O", 0.1125, 0.0627, 0.4572], ["O", 0.7841, 0.4461, 0.7195], ["O", 0.7402, 0.1725, 0.7809], ["O", 0.3775, 0.0492, 0.5753], ["O", 0.3278, 0.0927, 0.8015], ["Si", 0.08, 0.1883, 0.786], ["La", 0.7938, 0.2529, 0.9165], ["Si", 0.8339, 0.2315, 0.8091], ["O", 0.0069, 0.4557, 0.8409], ["O", 0.2291, 0.4394, 0.6081], ["La", 0.4448, 0.4864, 0.8196], ["O", 0.8318, 0.1601, 0.8498], ["O", 0.31, 0.9049, 0.6265], ["O", 0.7766, 0.0463, 0.9468], ["O", 0.2109, 0.6157, 0.8907], ["O", 0.513, 0.8602, 0.5999], ["O", 0.6414, 0.3884, 0.8695], ["O", 0.2984, 0.989, 0.957], ["O", 0.7084, 0.3157, 0.4781], ["O", 0.2856, 0.268, 0.6838], ["O", 0.6373, 0.5227, 0.8058], ["La", 0.2724, 0.7055, 0.6347], ["Si", 0.2605, 0.488, 0.9046], ["O", 0.3735, 0.8338, 0.8774], ["O", 0.6383, 0.8774, 0.9403], ["La", 0.0037, 0.6187, 0.7261], ["O", 0.5701, 0.1184, 0.4531], ["O", 0.7283, 0.1171, 0.5982], ["O", 0.8157, 0.0966, 0.5245], ["O", 0.7268, 0.4344, 0.5988], ["Si", 0.4282, 0.179, 0.7886], ["O", 0.9235, 0.9074, 0.5788], ["O", 0.8089, 0.6509, 0.7497], ["O", 0.9486, 0.234, 0.7817], ["Si", 0.3921, 0.915, 0.587], ["La", 0.7542, 0.2612, 0.7173], ["O", 0.8038, 0.5532, 0.8551], ["Si", 0.6576, 0.6187, 0.4953], ["O", 0.6035, 0.1982, 0.5437], ["O", 0.3929, 0.2095, 0.9595], ["O", 0.0982, 0.7852, 0.6028], ["O", 0.9177, 0.307, 0.6075], ["O", 0.124, 0.2367, 0.5362], ["O", 0.0574, 0.0051, 0.8688], ["O", 0.8007, 0.3645, 0.8153], ["O", 0.5329, 0.7936, 0.7338], ["Si", 0.3611, 0.3959, 0.5975], ["O", 0.3129, 0.208, 0.4843], ["Si", 0.1105, 0.6888, 0.501], ["La", 0.5998, 0.2817, 0.6125], ["La", 0.2679, 0.0176, 0.5114], ["O", 0.8494, 0.3438, 0.5386], ["O", 0.176, 0.1536, 0.9749], ["La", 0.4792, 0.274, 0.8965], ["O", 0.7553, 0.8937, 0.8011], ["O", 0.0378, 0.6255, 0.4673], ["O", 0.6581, 0.9683, 0.5473], ["La", 0.293, 0.78, 0.942], ["Si", 0.1606, 0.4709, 0.6503], ["O", 0.181, 0.5929, 0.5252], ["O", 0.5724, 0.0634, 0.976], ["O", 0.905, 0.2218, 0.679], ["Si", 0.7155, 0.4535, 0.8366], ["O", 0.2896, 0.1422, 0.8991], ["Si", 0.6414, 0.0172, 0.938], ["O", 0.7489, 0.7472, 0.5872], ["O", 0.9807, 0.6282, 0.8905], ["O", 0.4492, 0.6774, 0.6697], ["O", 0.6229, 0.6006, 0.708], ["Si", 0.4726, 0.7908, 0.848], ["O", 0.2181, 0.4665, 0.8147], ["O", 0.9109, 0.4176, 0.4676], ["Si", 0.5578, 0.7223, 0.6939], ["O", 0.8941, 0.9055, 0.4547], ["O", 0.5734, 0.6425, 0.5321], ["Si", 0.0522, 0.8641, 0.5679], ["La", 0.7583, 0.736, 0.9044], ["La", 0.2088, 0.3848, 0.5131], ["O", 0.0722, 0.165, 0.6279], ["O", 0.1719, 0.3941, 0.8862], ["Si", 0.9248, 0.5071, 0.8753], ["La", 0.4967, 0.2804, 0.4935], ["La", 0.2389, 0.9981, 0.8522], ["O", 0.3435, 0.8524, 0.5472], ["O", 0.9581, 0.1971, 0.9486], ["La", 0.9796, 0.1468, 0.5616], ["O", 0.0708, 0.3718, 0.6607], ["O", 0.2096, 0.7732, 0.4834], ["La", 0.3935, 0.9349, 0.7562], ["La", 0.2686, 0.1147, 0.6338], ["O", 0.3757, 0.4053, 0.5499], ["O", 0.2725, 0.4858, 0.9506], ["O", 0.1329, 0.6807, 0.9827], ["O", 0.2047, 0.6506, 0.7692], ["O", 0.3781, 0.252, 0.7509], ["Si", 0.1287, 0.3904, 0.8411], ["O", 0.8902, 0.4236, 0.9095], ["O", 0.2413, 0.8606, 0.7939], ["La", 0.946, 0.9247, 0.8187], ["O", 0.5915, 0.2892, 0.679], ["O", 0.3505, 0.4881, 0.7563], ["O", 0.5229, 0.0911, 0.7714], ["La", 0.8151, 0.8774, 0.52], ["O", 0.5001, 0.8927, 0.8154], ["La", 0.6938, 0.9135, 0.6157], ["Si", 0.2885, 0.1259, 0.946], ["La", 0.3734, 0.6692, 0.5217], ["O", 0.0793, 0.0559, 0.7946], ["Si", 0.0998, 0.6976, 0.8822], ["Si", 0.2732, 0.1959, 0.7239], ["Si", 0.8042, 0.3977, 0.4966], ["La", 0.6545, 0.7298, 0.7885], ["O", 0.3809, 0.934, 0.455], ["O", 0.4673, 0.4549, 0.6218], ["O", 0.7335, 0.7298, 0.4835], ["O", 0.4445, 0.6799, 0.8208], ["O", 0.1091, 0.4703, 0.7456], ["O", 0.4536, 0.7406, 0.9642], ["La", 0.6475, 0.037, 0.8256], ["O", 0.0357, 0.7865, 0.7664], ["Si", 0.9928, 0.2648, 0.6468]]}, "definitions": "The barrier for holes is the channel's valence edge less the insulator's, and that for electrons is the insulator's conduction edge less the channel's. By our own rule, the glass's valence edge passes over one filled level for every 20 anions, which in oxides usually puts it 0.2 to 0.7 eV under the highest, and with nitrogen can put it further. Its conduction edge passes over up to as many empty levels that are spread over fewer than ten atoms.", "run_times": ["r²SCAN and HSE06 on the channel's crystal in our DFT code (8 atoms): 322 s on 16 vCPUs (Intel Xeon).", "melt, quench and vibrations of the glass with PET-MAD, 6 runs (99 atoms): 2,179 to 2,580 s each on 4 vCPUs (AMD EPYC).", "r²SCAN relaxation of the glass in our DFT code, 6 runs (99 atoms): 121 to 336 s each on 16 vCPUs (AMD EPYC, Intel Xeon).", "levels of the glass in our DFT code, once with HSE06 and twice with dielectric-dependent PBE0, 6 runs (99 atoms): 197 to 767 s each on 16 vCPUs (AMD EPYC, Intel Xeon).", "melt and quench of the insulator on the channel with PET-MAD, 10 runs (243 atoms): 858 to 1,588 s each on 16 vCPUs (AMD EPYC, Intel Xeon).", "r²SCAN relaxation of the stack in our DFT code, 10 runs (243 atoms): 388 to 1,106 s each on 16 vCPUs (AMD EPYC, Intel Xeon)."]}